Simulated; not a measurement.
{"formula": "Ba2Ti3O8", "space_group": "C2/m", "property": "Seebeck coefficient against doping and temperature", "of": {"carriers": "electrons"}, "method": {"name": "Boltzmann equation at a constant relaxation time, on r²SCAN's bands with spin–orbit coupling", "program": "The DFT code and BoltzTraP2 26.3.1", "known_error": "In our only tests with gaps over 1 eV in r²SCAN, on three oxides and TiCoSb, whose gaps reach 2.2 eV, it fell short of all 14 measured coefficients, typically by a third."}, "notes": ["BoltzTraP2 interpolated the bands from 303 k-points that symmetry leaves distinct, and misses further points near the edges by about 1 meV.", "Each mass is that of one parabolic band with as many electrons and the same conductivity or Seebeck coefficient.", "The values without an axis are for grains of all orientations side by side. In so low a symmetry the axes are the conductivity's principal ones, which are found anew at each doping and temperature.", "While one sign of carrier conducts, the coefficient depends on how the relaxation time changes with energy, and not on its length. The second set of values has scattering in proportion to the density of states, which in doped crystals missed measurements by more, nearly always falling short, and sometimes had the wrong sign.", "Doping only moves the Fermi level in the static crystal's bands, which is crude at 10²¹ per cm³. Phonon drag and polarons are left out, and whether the crystal can be so doped or so heated isn't calculated.", "The remaining notes are on the crystal's structure and ground state.", "In a wide-gap oxide of Ti, V, Nb, Ta, Mo or W, the gap in r²SCAN is typically 0 to 15% below the measured edge of absorption, by our tests."], "caution": "Some of these results are doubtful; see the notes after them.", "values": {"net_doping_per_cm3": [1e+18, 1e+19, 1e+20, 1e+21], "seebeck_coefficient_microvolt_per_K": {"300 K": [-698, -500, -306, -129], "600 K": [-778, -579, -381, -188], "900 K": [-812, -613, -415, -218]}, "seebeck_coefficient_with_scattering_by_density_of_states_microvolt_per_K": {"300 K": [-625, -427, -236, -86], "600 K": [-741, -543, -347, -170], "900 K": [-797, -599, -401, -212]}, "seebeck_coefficient_by_axis_microvolt_per_K": {"best conducting": {"300 K": [-705, -507, -312, -136], "600 K": [-785, -587, -389, -195], "900 K": [-817, -619, -420, -222]}, "second": {"300 K": [-672, -474, -278, -90], "600 K": [-737, -539, -341, -145], "900 K": [-785, -587, -389, -196]}, "third": {"300 K": [-702, -504, -312, -144], "600 K": [-766, -568, -370, -169], "900 K": [-787, -589, -390, -187]}}, "conductivity_over_relaxation_time_1e18_per_ohm_m_s": {"300 K": [0.0085, 0.085, 0.84, 7.3], "600 K": [0.0066, 0.066, 0.65, 6.0], "900 K": [0.0056, 0.056, 0.56, 5.3]}, "conductivity_over_relaxation_time_by_axis_1e18_per_ohm_m_s": {"best conducting": {"300 K": [0.019, 0.19, 1.9, 17], "600 K": [0.016, 0.16, 1.6, 15], "900 K": [0.014, 0.14, 1.4, 13]}, "second": {"300 K": [0.0048, 0.048, 0.47, 3.4], "600 K": [0.0028, 0.028, 0.27, 2.2], "900 K": [0.002, 0.02, 0.2, 1.7]}, "third": {"300 K": [0.0013, 0.013, 0.12, 1.1], "600 K": [0.00097, 0.0097, 0.096, 0.88], "900 K": [0.00075, 0.0075, 0.075, 0.68]}}, "fermi_level_above_the_conduction_band_bottom_eV": {"300 K": [-0.14, -0.08, -0.02, 0.06], "600 K": [-0.35, -0.23, -0.11, 0.02], "900 K": [-0.58, -0.4, -0.22, -0.02]}, "conductivity_mass_in_electron_masses": {"300 K": [3.3, 3.3, 3.4, 3.9], "600 K": [4.3, 4.3, 4.3, 4.7], "900 K": [5.0, 5.0, 5.1, 5.3]}, "seebeck_mass_in_electron_masses": {"300 K": [4.9, 4.9, 4.9, 5.0], "600 K": [4.5, 4.5, 4.5, 4.3], "900 K": [3.9, 3.9, 3.9, 3.7]}, "highest_power_factor_over_relaxation_time_1e10_W_per_m_K2_s": {"300 K": 13, "600 K": 21, "900 K": 25}, "doping_at_that_power_factor_per_cm3": {"300 K": 7e+20, "600 K": 1e+21, "900 K": 1e+21}, "seebeck_coefficient_at_that_power_factor_microvolt_per_K": {"300 K": -159, "600 K": -188, "900 K": -218}, "gap_of_these_bands_eV": 3.09}, "structure": {"cell": {"a": 12.451, "b": 6.184, "c": 5.179, "beta": 109.71}, "sites": [["Ba", "4i", 0.2776, 0, 0.8266], ["Ti", "2a", 0, 0, 0], ["Ti", "4h", 0, 0.264, 0.5], ["O", "4i", 0.09, 0, 0.3957], ["O", "4i", 0.4026, 0, 0.5192], ["O", "8j", 0.0881, 0.2157, 0.8802]], "relaxed_in": "r²SCAN", "starting_structure": "a calculated one from the Alexandria database"}, "ground_state": {"method": "r²SCAN", "program": "dft", "energy_above_hull_meV_per_atom": 77, "magnetic_order": "none"}, "notes_on_the_results": {"notes": ["The bands have a gap of 3.09 eV, against a gap of 3.09 eV without spin–orbit coupling.", "Within 0.3 eV of their bottom, the conduction bands have minima at Γ (one valley), at a point near k = (0.01, 0.15, −0.5) (2 valleys, 0.06 eV higher) and at the zone-boundary point k = (0, 0, 0.5) (one valley, 0.17 eV higher). Here k is in the reciprocal axes of the conventional cell. Valleys with a barrier of under 15 meV between them count as one.", "The highest power factor is sought among the dopings of 10¹⁷ to 10²¹ per cm³ that give the coefficient the carriers' own sign, and leave the Fermi level within 0.5 eV of the gap. At 600 and 900 K it is still rising at one of those limits."]}, "run_times": {"this_property": ["r²SCAN+SOC single point with band energies, 3 runs (13 atoms, 48 k-points): from 11 s (bands at 25 k-points) to 54 s (bands at 255 k-points) on 16 vCPUs (AMD EPYC), summing to 83 s.", "BoltzTraP2, band interpolation and Boltzmann transport (13 atoms, 16 bands, 303 irreducible k-points): 9 s on 4 vCPUs (AMD EPYC).", "BoltzTraP2, band interpolation and search for valleys (13 atoms, 16 bands, 303 irreducible k-points): 4 s on 4 vCPUs (AMD EPYC).", "Together these used 23 vCPU-minutes."]}}